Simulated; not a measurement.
{"formula": "KYPuCl6", "space_group": "P-31c", "property": "refractive index and optical absorption", "method": {"name": "r²SCAN+rVV10 by independent particles, moved to HSE06's gap, without excitons, local fields, phonons or spin–orbit coupling", "program": "dft", "known_error": "We have no test on magnets, and in our tests on 54 other crystals with direct gaps over 1.2 eV, it missed the refractive index measured below the gap by 3% on average."}, "notes": ["Spin–orbit coupling, which is left out, splits a partly filled f shell, and may change the gap and this spectrum markedly.", "The onsets share the error of HSE06's gap. We have no test on such magnets, and in our tests on four magnetic dioxides of actinides HSE06 missed the measured gap by 0.3 eV on average.", "The remaining notes are on the crystal's structure and ground state.", "A partly filled 5f shell has several states in r²SCAN, and a calculation can end in one that is up to 0.1 eV per atom above the lowest, with another gap and another ranking of the magnetic orders.", "r²SCAN puts the filled 5f levels of plutonium too high and the empty ones too low, so the real gap may be much wider than r²SCAN's, as it was by 1.5 to 2 eV in our tests of three dioxides.", "The ground state's two gaps alone don't show whether spin–orbit coupling has inverted the bands.", "With spin–orbit coupling a gap in r²SCAN+rVV10 is usually too narrow, unless the bands are inverted, so it needn't be nearer the real one than the gap without.", "r²SCAN+rVV10 can choose the wrong magnetic order, or give one to a crystal that really has none."], "caution": "Some of these results are doubtful; see the notes after them.", "values": {"refractive_index_at_long_wavelengths": 1.87, "electronic_permittivity": 3.49, "refractive_index_at_589_nm": 1.48, "refractive_index_at_589_nm_by_polarisation": {"across c": 1.53, "along c": 1.68}, "birefringence_at_long_wavelengths": 0.23, "birefringence_at_589_nm": 0.155, "abbe_number": null, "onset_of_direct_absorption_at_1_per_μm_eV": 1.78, "onset_above_band_gap_eV": 0.06, "onset_of_direct_absorption_at_10_per_μm_eV": 1.86, "direct_absorption_at_589_nm_per_μm": 22, "efficiency_of_an_ideal_solar_cell_0.5_μm_thick_by_direct_absorption_percent": 26.4}, "structure": {"cell": {"a": 7.172, "c": 12.645}, "sites": [["K", "2b", 0, 0, 0], ["Y", "2c", "1/3", "2/3", 0.25], ["Pu", "2d", "2/3", "1/3", 0.25], ["Cl", "12i", 0.0201, 0.3734, 0.1307]], "relaxed_in": "r²SCAN+rVV10", "starting_structure": "a calculated one from the Alexandria database"}, "ground_state": {"method": "r²SCAN+rVV10", "program": "dft", "energy_above_hull_meV_per_atom": 58, "magnetic_order": "ferromagnetic", "kind_of_order_is_decided_in_this_method": false}, "notes_on_the_results": {"notes": ["Every transition is moved up by 1.08 eV, which makes the least direct gap 1.73 eV, as in HSE06. That is also its band gap, to within 0.02 eV.", "The transition across r²SCAN+rVV10's least direct gap, at M, is forbidden or nearly so: its Kane energy 2|p|²/m is under 0.01 eV. No transition at that point up to 3.0 eV higher has a mean Kane energy of 1 eV.", "The polarisations' onsets lie close together: their spread, from where one reaches 1 per μm to where all do, is 0.01 eV.", "Up to 9 eV, the mean ε₂, smoothed by 0.1 eV, has peaks of 3.3 at 2.0 eV, 1.7 at 2.7 eV, 0.29 at 5.3 eV and 4.2 at 7.6 eV.", "Light of 589 nm lies above the direct gap, so the index there is the real part of a complex one, which we haven't tested and which can change fast with the wavelength. The mean index doesn't rise from 656 nm to 486, where it is 2.53 and 1.71, so it has no Abbe number.", "Sunlight (AM1.5G) offers 21.9 mA/cm² above the band gap of 1.72 eV, of which a film 500 nm thick on a mirror, with no reflection at its front, absorbs 20.2. With only the radiative loss of a perfect absorber with that gap, a film's efficiency would be 26.4%. That is as uncertain as the absorption near the edge.", "The shift exceeds the gap that it corrects, so the strength of the absorption near the edge is uncertain. Where that absorption is strong, the index is uncertain too, even at long wavelengths. In a magnet one shift for all transitions is crude, and those within an ion's own shell, which colour many such crystals, are missing. With Pu, spin–orbit coupling could lower the edge by anything from almost nothing to about 1.2 eV, and no value from this spectrum is corrected for that. If p, d or f levels of Pu form a band edge, spin–orbit coupling mixes them, which can brighten a weak or forbidden transition, though not one that parity forbids. r²SCAN+rVV10 misplaces the f levels of Pu, so the transitions from or to them are unreliable.", "The remaining notes are on the crystal's structure and ground state.", "The ground state's moments on plutonium are the spins alone, without the orbital moments that spin–orbit coupling brings. The real moments on plutonium, and their order, may be quite different, or they may vanish.", "The magnetic order is undecided, since the lowest states are too close to rank with confidence. The spins lie 7.2 Å or more apart and hardly couple, so they would be paramagnetic at all but the lowest temperatures."]}, "run_times": {"this_property": ["HSE06 single point with band energies (18 atoms, 18 k-points, bands at 2 k-points, spin-polarised): 5.2 min on 16 vCPUs (Intel Xeon).", "HSE06 single point with band energies (18 atoms, 18 k-points, bands at 2 k-points, spin-polarised): 2.4 min on 32 vCPUs (Intel Xeon).", "PBEsol+U single point, 2 runs (18 atoms, 2×2×2 k-mesh, spin-polarised): 25 to 28 s each on 4 vCPUs (Intel Xeon).", "PBEsol+U search for the lowest filling of the orbitals (18 atoms, 2×2×2 k-mesh, spin-polarised, light settings): 64 s on 4 vCPUs (Intel Xeon).", "r²SCAN+rVV10 single point with independent-particle optics, 2 runs (18 atoms, 75 k-points, spin-polarised): 29 s (1 k-point for the optics, 63 empty bands) and 21 min (132 empty bands, k·p interpolation between the k-points) on 16 vCPUs.", "Together these used 8.6 vCPU-hours."]}}